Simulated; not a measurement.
{"formula": "Mg2CuAu4In", "space_group": "R-3m", "property": "Mössbauer parameters", "of": {"nucleus": "197Au"}, "method": {"name": "r²SCAN", "program": "dft", "known_error": "Those of linear gold(I) were 11 to 38% too small, and those of square-planar gold(III) up to 1.9 mm/s off, most of all where the measured one is near zero."}, "notes": ["Spin–orbit coupling is left out, which can move the gradients at and beside Au and In. In our tests it moved some heavy elements' by next to nothing, and Bi's in Bi₂Se₃ by over half.", "The line was fitted to shifts from −1.47 to +2.45 mm/s, so one outside that range may be further off."], "values": {"sites": {"Au1": {"isomer_shift_mm_per_s": null, "quadrupole_splitting_mm_per_s": -0.32, "Vzz_1e21_V_per_m2": -3.04, "asymmetry": 0, "Vzz_axis": "along c (towards a neighbouring Cu)"}, "Au2": {"isomer_shift_mm_per_s": null, "quadrupole_splitting_mm_per_s": 0.54, "Vzz_1e21_V_per_m2": 5.13, "asymmetry": 0, "Vzz_axis": "along c (along its bonds to In and Mg)"}}}, "structure": {"cell": {"a": 4.58, "c": 22.745}, "sites": [["Mg", "6c", 0, 0, 0.2523], ["Cu", "3a", 0, 0, 0], ["Au", "6c", 0, 0, 0.118], ["Au", "6c", 0, 0, 0.3707], ["In", "3b", 0, 0, 0.5]], "relaxed_in": "r²SCAN", "starting_structure": "a calculated one from the Alexandria database"}, "ground_state": {"method": "r²SCAN", "program": "dft", "energy_above_hull_meV_per_atom": 32, "magnetic_order": "none"}, "notes_on_the_results": {"notes": ["The parameters are for atoms at rest. Velocities are for the γ ray of 77.3 keV. The splitting has the sign of eQVzz, for the ground level's tabulated quadrupole moment Q of +547 mb (Stone, IAEA, INDC(NDS)-0833, 2021). A site's number counts its element's sites in the structure's order.", "At Au1 the isomer shift comes out as +3.62 mm/s.", "At Au2 the isomer shift comes out as +2.49 mm/s.", "By Löwdin's projections in the DFT code, Au1's d orbitals hold 9.76 electrons, and dxy + dx²−y² − (dxz + dyz)/2 − dz² is −0.02, with z along the axis of Vzz; Au2's d orbitals hold 9.80 electrons, and dxy + dx²−y² − (dxz + dyz)/2 − dz² is +0.02, with z along the axis of Vzz. These counts move charge from anions to cations, so they compare only between sites with like neighbours, and to about 0.03 electron. A positive imbalance makes Vzz more positive, but uneven p orbitals, which aren't counted, often outweigh it.", "The isomer shift is against a source in Pt, from the density at the nucleus by a straight line that is fitted to the measured shifts of 12 sites. It misses those by nearly a fifth of their range, so the shift isn't given as a value."]}, "run_times": {"this_property": ["r²SCAN single point with electric field gradients (8 atoms, 2,916 k-points): 63 s on 4 vCPUs (Intel Xeon).", "r²SCAN single point with electric field gradients on a coarser k-mesh as a check (8 atoms, 1,372 k-points): 38 s on 4 vCPUs (Intel Xeon).", "r²SCAN single point (8 atoms, 864 k-points): 30 s on 4 vCPUs (AMD EPYC).", "Together these used 8.7 vCPU-minutes."]}}